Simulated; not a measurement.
{"material": "amorphous Si₀.₉Ba₀.₁O₁.₉ on InAlAs₂", "family": "amorphous insulators on silicon, germanium and other cubic channels", "design": {"channel": "InAlAs2", "host": "Si", "guest": "Ba", "share": 0.1, "nitrogen": 0}, "what": "one periodic stack of amorphous Si₀.₉Ba₀.₁O₁.₉ and InAlAs₂(001), with two interfaces", "formula": "Al24Ba5In24As40O113Si48", "method": "A stack is periodic, with two abrupt interfaces on InAlAs₂(001), and has no native oxide, interlayer, hydrogen or fixed charge. Both of the channel's faces end in Al and In. The insulator has just enough extra anions to take the electrons of the faces' cut bonds. The channel is an unstrained, ordered cell of eight atoms, and not a random alloy. The insulator was melted and quenched between the faces by the learned potential PET-MAD, with every mass set to 25 u, under restraints that keep the channel whole, its back bonds free of anions, the anions apart and the film unpolarised. Then r²SCAN relaxed it for up to about eight steps at one k-point, with the channel's inner planes held, and lined up the two sides by the potentials at their atoms. The insulator's edges are medians over 6 cells of the glass alone, which PET-MAD quenched and r²SCAN relaxed. They are from PBE0 with 1/ε∞ of exact exchange, in one snapshot of PET-MAD's zero-point and 300 K vibrations. The channel's edges are HSE06's at r²SCAN's lattice, with the valence edge raised as spin–orbit coupling raises r²SCAN's. The code is our DFT code, but for the channel's lattice and spin–orbit shift and the glass's ε∞, which are VASP's.", "check_against_measurements": {"summary": "This method failed its check, against internal photoemission from one group on 12 channels and photoemission from seven groups on silicon. Between channels, a change in the insulator's conduction edge over the channel's valence edge was 0.68 eV off (root mean square), where 0.5 was allowed and predicting no change gives 0.70. A change of insulator was 0.69 eV off for electrons, against 0.64, and 0.87 for holes, against 0.92. Without silica, both were about twice as far off as predicting no change. Against internal photoemission, the conduction edges of insulators other than silica lay 0.5 eV too low on silicon, on average, and 0.5 eV too high on germanium. Barriers for holes were 0.7 eV too high on average, and Al₂O₃'s and HfO₂'s on silicon 0.9 to 2.3 eV too high. Nine of the alloy channels weren't compared, SiGe among them. The channel's gap, which the barrier for electrons subtracts, is unchecked, as are the density, the permittivity and the bonds.", "properties": {}}, "caveats": ["The potential feels no long-range field, and it sets where the ions near the interface end up, and so the interface's dipole. Melting eight pairs again in r²SCAN moved their mean barriers by up to 0.7 eV, and the standard errors leave that out.", "A stack has a gap if r²SCAN gives it over 0.3 eV at its one k-point. The others are averaged in, and the mean is unsound if they are the majority.", "By our own rule, a cell is partly crystallised if its cations' strongest Bragg peak is over half a perfect crystal's. Glassy ones have 0.15 to 0.4 of it, and some lie between.", "The hybrid's gaps of these glasses can miss those of real films by about 2 eV either way. Silica's is 9.9 eV against a measured 8.9 (Afanas'ev and Stesmans, 2000)."], "this_stack": {"electron_barrier_ev": 3.09, "hole_barrier_ev": 3.827, "r2scan_gap_at_one_k_point_ev": 1.359}, "mean_of_all_stacks": {"electron_barrier_ev": 3.029, "hole_barrier_ev": 3.888, "percent_with_a_gap": 100.0}, "partly_crystallised": false, "strongest_bragg_peak_of_the_cations": 0.209, "mean_atom_of_the_channel_faces": {"bonds_to_insulator_anions": 2.125, "bonds_to_insulator_cations": 0.062, "bonds_along_the_face": 0.0, "share_with_under_four_bonds": 0.125}, "largest_force_left_ev_angstrom": 0.047, "quench_ps": 13.8, "structure_from_learned_potential": {"lattice_angstrom": [[11.771, 0.0, 0.0], [0.0, 11.771, 0.0], [0.0, 0.0, 34.414]], "sites_fractional": [["Al", 0.0956, 0.9814, 0.4499], ["In", 0.2485, 0.2627, 0.4237], ["Al", 0.0298, 0.4814, 0.4473], ["In", 0.1916, 0.7136, 0.4266], ["Al", 0.5133, 0.0073, 0.431], ["In", 0.7364, 0.2356, 0.4102], ["Al", 0.4939, 0.4282, 0.4412], ["In", 0.7413, 0.7375, 0.414], ["As", 0.1008, 0.3804, 0.3855], ["As", 0.3906, 0.1268, 0.3868], ["As", 0.1013, 0.88, 0.3849], ["As", 0.3802, 0.6224, 0.3915], ["As", 0.6013, 0.3818, 0.3803], ["As", 0.9022, 0.1142, 0.3874], ["As", 0.6024, 0.8772, 0.3826], ["As", 0.8961, 0.6133, 0.3854], ["Al", 0.9945, 0.2468, 0.3424], ["In", 0.2492, 0.9969, 0.3437], ["Al", 0.9933, 0.7494, 0.3423], ["In", 0.2517, 0.5042, 0.3442], ["Al", 0.4966, 0.2478, 0.3403], ["In", 0.7551, 0.0034, 0.3431], ["Al", 0.4848, 0.7424, 0.3435], ["In", 0.7521, 0.5049, 0.3413], ["As", 0.1142, 0.125, 0.2993], ["As", 0.3858, 0.375, 0.2993], ["As", 0.1142, 0.625, 0.2993], ["As", 0.3858, 0.875, 0.2993], ["As", 0.6142, 0.125, 0.2993], ["As", 0.8858, 0.375, 0.2993], ["As", 0.6142, 0.625, 0.2993], ["As", 0.8858, 0.875, 0.2993], ["Al", 0.0, 0.0, 0.2565], ["In", 0.25, 0.25, 0.2565], ["Al", 0.0, 0.5, 0.2565], ["In", 0.25, 0.75, 0.2565], ["Al", 0.5, 0.0, 0.2565], ["In", 0.75, 0.25, 0.2565], ["Al", 0.5, 0.5, 0.2565], ["In", 0.75, 0.75, 0.2565], ["As", 0.1142, 0.375, 0.2138], ["As", 0.3858, 0.125, 0.2138], ["As", 0.1142, 0.875, 0.2138], ["As", 0.3858, 0.625, 0.2138], ["As", 0.6142, 0.375, 0.2138], ["As", 0.8858, 0.125, 0.2138], ["As", 0.6142, 0.875, 0.2138], ["As", 0.8858, 0.625, 0.2138], ["Al", 0.0, 0.25, 0.171], ["In", 0.25, 0.0, 0.171], ["Al", 0.0, 0.75, 0.171], ["In", 0.25, 0.5, 0.171], ["Al", 0.5, 0.25, 0.171], ["In", 0.75, 0.0, 0.171], ["Al", 0.5, 0.75, 0.171], ["In", 0.75, 0.5, 0.171], ["As", 0.1142, 0.125, 0.1283], ["As", 0.3858, 0.375, 0.1283], ["As", 0.1142, 0.625, 0.1283], ["As", 0.3858, 0.875, 0.1283], ["As", 0.6142, 0.125, 0.1283], ["As", 0.8858, 0.375, 0.1283], ["As", 0.6142, 0.625, 0.1283], ["As", 0.8858, 0.875, 0.1283], ["Al", 0.0009, 0.9997, 0.0868], ["In", 0.253, 0.2452, 0.0855], ["Al", 0.9991, 0.4996, 0.0854], ["In", 0.244, 0.7554, 0.0871], ["Al", 0.5016, 0.0046, 0.0863], ["In", 0.754, 0.2482, 0.0831], ["Al", 0.5106, 0.4917, 0.0896], ["In", 0.7514, 0.7505, 0.0852], ["As", 0.1088, 0.3631, 0.0425], ["As", 0.3977, 0.1312, 0.0422], ["As", 0.1178, 0.8862, 0.0437], ["As", 0.396, 0.6239, 0.0546], ["As", 0.6233, 0.3878, 0.0433], ["As", 0.8995, 0.1191, 0.04], ["As", 0.611, 0.8778, 0.0423], ["As", 0.9028, 0.6405, 0.0447], ["Al", 0.0485, 0.2073, 0.9955], ["In", 0.2818, 0.9792, 0.0033], ["Al", 0.0228, 0.7563, 0.9977], ["In", 0.2615, 0.4958, 0.0169], ["Al", 0.4862, 0.2879, 0.0012], ["In", 0.7546, 0.997, 0.0008], ["Al", 0.4769, 0.7523, 0.0066], ["In", 0.7709, 0.513, 0.0044], ["O", 0.7723, 0.0355, 0.5075], ["Si", 0.2552, 0.6201, 0.8075], ["Si", 0.5749, 0.2052, 0.6414], ["O", 0.9655, 0.9537, 0.854], ["O", 0.3364, 0.2848, 0.8453], ["O", 0.6148, 0.6873, 0.8951], ["Ba", 0.633, 0.9978, 0.7067], ["O", 0.9789, 0.8161, 0.7905], ["O", 0.8824, 0.8541, 0.5333], ["O", 0.7659, 0.7198, 0.7531], ["O", 0.3086, 0.5782, 0.9617], ["O", 0.473, 0.5569, 0.7115], ["O", 0.0695, 0.7313, 0.7234], ["Si", 0.8982, 0.973, 0.5134], ["Si", 0.2597, 0.3081, 0.8829], ["Si", 0.7093, 0.0396, 0.813], ["Ba", 0.9079, 0.665, 0.5185], ["Si", 0.4461, 0.2572, 0.8192], ["O", 0.2835, 0.6146, 0.488], ["Si", 0.3123, 0.5106, 0.5725], ["Si", 0.0861, 0.7606, 0.7681], ["O", 0.3567, 0.5869, 0.7783], ["O", 0.3144, 0.4098, 0.9089], ["Si", 0.9633, 0.9611, 0.6862], ["O", 0.5236, 0.2912, 0.4594], ["O", 0.9061, 0.42, 0.4683], ["Ba", 0.6512, 0.5965, 0.646], ["Si", 0.2547, 0.8648, 0.8158], ["O", 0.7669, 0.4076, 0.5283], ["Si", 0.7536, 0.2642, 0.668], ["O", 0.444, 0.6663, 0.6427], ["O", 0.0571, 0.627, 0.4538], ["O", 0.3462, 0.2114, 0.4969], ["O", 0.8842, 0.6892, 0.6869], ["Ba", 0.4674, 0.8917, 0.8814], ["O", 0.0425, 0.8138, 0.9037], ["O", 0.8168, 0.7802, 0.8928], ["O", 0.401, 0.433, 0.5967], ["O", 0.0537, 0.0114, 0.7173], ["O", 0.7923, 0.57, 0.8683], ["O", 0.9926, 0.2504, 0.9524], ["O", 0.8566, 0.3524, 0.6604], ["O", 0.0919, 0.2167, 0.7525], ["Si", 0.9898, 0.3567, 0.6764], ["O", 0.6808, 0.2527, 0.9028], ["Si", 0.928, 0.7553, 0.9203], ["O", 0.8566, 0.902, 0.7108], ["Si", 0.6713, 0.2373, 0.8572], ["O", 0.5187, 0.2448, 0.6011], ["O", 0.9724, 0.0558, 0.5417], ["O", 0.16, 0.1224, 0.9789], ["O", 0.3011, 0.7387, 0.828], ["O", 0.7122, 0.1619, 0.6384], ["Si", 0.0162, 0.7288, 0.6801], ["O", 0.6783, 0.7849, 0.6864], ["Si", 0.7175, 0.5003, 0.5586], ["Si", 0.7621, 0.2319, 0.7555], ["Si", 0.8931, 0.3437, 0.9525], ["O", 0.938, 0.2721, 0.5273], ["Si", 0.3833, 0.4723, 0.9423], ["O", 0.8846, 0.4026, 0.9099], ["O", 0.9347, 0.057, 0.6545], ["O", 0.5003, 0.3736, 0.8009], ["O", 0.6507, 0.5946, 0.5327], ["Si", 0.68, 0.2012, 0.9458], ["O", 0.574, 0.1488, 0.5138], ["O", 0.6215, 0.4381, 0.5863], ["O", 0.4136, 0.1651, 0.7868], ["O", 0.0681, 0.4464, 0.6539], ["Si", 0.5986, 0.6162, 0.9362], ["O", 0.0091, 0.1992, 0.5972], ["Ba", 0.3144, 0.9783, 0.6716], ["O", 0.6963, 0.7311, 0.826], ["Si", 0.1026, 0.4412, 0.8373], ["O", 0.1883, 0.8518, 0.775], ["Si", 0.6342, 0.4075, 0.796], ["Si", 0.0448, 0.1352, 0.6377], ["O", 0.131, 0.6462, 0.7887], ["O", 0.1455, 0.7102, 0.9746], ["O", 0.0376, 0.0359, 0.7911], ["O", 0.3118, 0.7595, 0.9148], ["O", 0.5484, 0.705, 0.9672], ["Si", 0.7929, 0.773, 0.7095], ["O", 0.9166, 0.4325, 0.9868], ["O", 0.66, 0.5406, 0.7905], ["O", 0.355, 0.957, 0.8097], ["O", 0.2035, 0.5358, 0.5997], ["O", 0.4238, 0.9534, 0.4665], ["Si", 0.8485, 0.3367, 0.4996], ["O", 0.778, 0.201, 0.7097], ["O", 0.9476, 0.6188, 0.9207], ["O", 0.5576, 0.2228, 0.9651], ["Si", 0.5077, 0.3639, 0.5788], ["O", 0.1677, 0.1186, 0.4625], ["O", 0.5422, 0.7121, 0.7672], ["O", 0.3434, 0.7987, 0.9902], ["O", 0.8839, 0.2584, 0.7753], ["O", 0.7092, 0.0669, 0.9498], ["O", 0.7145, 0.5638, 0.9513], ["Si", 0.6125, 0.6292, 0.489], ["Si", 0.6874, 0.1228, 0.4878], ["O", 0.5397, 0.2035, 0.8484], ["O", 0.003, 0.515, 0.8565], ["O", 0.2043, 0.8827, 0.4654], ["O", 0.0469, 0.2351, 0.671], ["O", 0.1593, 0.0668, 0.6381], ["O", 0.3572, 0.7217, 0.7153], ["Si", 0.7326, 0.693, 0.8694], ["O", 0.2751, 0.4421, 0.5337], ["Si", 0.0039, 0.3168, 0.762], ["O", 0.3476, 0.4208, 0.4562], ["Si", 0.9486, 0.9427, 0.8076], ["Si", 0.0158, 0.1814, 0.5506], ["O", 0.2514, 0.1998, 0.9112], ["O", 0.222, 0.5137, 0.8348], ["O", 0.3758, 0.6248, 0.5575], ["O", 0.7753, 0.2803, 0.967], ["Si", 0.2049, 0.0902, 0.9341], ["O", 0.0233, 0.8566, 0.6638], ["Si", 0.2305, 0.1392, 0.5053], ["O", 0.7542, 0.1352, 0.8444], ["O", 0.6387, 0.0834, 0.4453], ["O", 0.1469, 0.1991, 0.5358], ["Si", 0.3822, 0.623, 0.6798], ["Si", 0.4814, 0.2462, 0.5005], ["O", 0.8177, 0.9638, 0.7986], ["O", 0.3075, 0.0043, 0.9439], ["Si", 0.6682, 0.6772, 0.7833], ["O", 0.6844, 0.3442, 0.758], ["O", 0.2735, 0.0183, 0.5211], ["O", 0.6048, 0.9693, 0.8274], ["O", 0.1343, 0.3404, 0.8677], ["O", 0.0575, 0.3935, 0.7962], ["O", 0.5049, 0.5153, 0.9285], ["O", 0.3891, 0.3901, 0.982], ["Si", 0.2596, 0.4745, 0.4881], ["O", 0.1396, 0.4236, 0.4761], ["O", 0.6982, 0.3555, 0.8342], ["Si", 0.1058, 0.0815, 0.7535], ["O", 0.2411, 0.0628, 0.7537], ["O", 0.3315, 0.8135, 0.5218], ["O", 0.4994, 0.1134, 0.6626], ["O", 0.4414, 0.9885, 0.7373], ["O", 0.7635, 0.241, 0.4776], ["O", 0.8041, 0.5651, 0.5853], ["O", 0.2675, 0.5456, 0.6738], ["O", 0.4952, 0.6998, 0.4948], ["O", 0.1023, 0.0302, 0.9103], ["O", 0.916, 0.8001, 0.9653], ["Si", 0.3147, 0.9177, 0.492], ["Si", 0.4368, 0.6477, 0.7459], ["Si", 0.1603, 0.5428, 0.6442], ["O", 0.7156, 0.7045, 0.4719], ["Si", 0.2722, 0.7206, 0.9557], ["Si", 0.9064, 0.5232, 0.8895], ["O", 0.6936, 0.123, 0.7731], ["O", 0.4894, 0.3442, 0.5333], ["O", 0.984, 0.3899, 0.7225], ["O", 0.0896, 0.6591, 0.6498], ["Si", 0.3743, 0.6864, 0.5155], ["O", 0.5846, 0.5215, 0.4629], ["Si", 0.0749, 0.928, 0.8805], ["O", 0.9669, 0.9685, 0.4724], ["O", 0.6246, 0.321, 0.6668], ["O", 0.1843, 0.9101, 0.8527], ["Si", 0.3699, 0.0428, 0.7709]]}, "structure_after_r2scan": {"lattice_angstrom": [[11.771, 0.0, 0.0], [0.0, 11.771, 0.0], [0.0, 0.0, 34.414]], "sites_fractional": [["Al", 0.1131, 0.9737, 0.4489], ["In", 0.2522, 0.2559, 0.4229], ["Al", 0.0404, 0.4704, 0.4467], ["In", 0.1964, 0.7091, 0.4238], ["Al", 0.5234, 0.9994, 0.4307], ["In", 0.7364, 0.2313, 0.4103], ["Al", 0.506, 0.4102, 0.4411], ["In", 0.7461, 0.7362, 0.4141], ["As", 0.1046, 0.3725, 0.3845], ["As", 0.3958, 0.1217, 0.3873], ["As", 0.1028, 0.8769, 0.3838], ["As", 0.3834, 0.6208, 0.3915], ["As", 0.604, 0.3763, 0.3791], ["As", 0.9025, 0.1133, 0.3874], ["As", 0.6058, 0.8712, 0.3818], ["As", 0.8998, 0.6122, 0.3857], ["Al", 0.9925, 0.2442, 0.3418], ["In", 0.2505, 0.9961, 0.3439], ["Al", 0.9925, 0.7478, 0.3416], ["In", 0.2526, 0.5034, 0.3445], ["Al", 0.4958, 0.2447, 0.3399], ["In", 0.7554, 0.0028, 0.3432], ["Al", 0.484, 0.74, 0.3429], ["In", 0.7538, 0.5062, 0.3416], ["As", 0.1142, 0.125, 0.2993], ["As", 0.3858, 0.375, 0.2993], ["As", 0.1142, 0.625, 0.2993], ["As", 0.3858, 0.875, 0.2993], ["As", 0.6142, 0.125, 0.2993], ["As", 0.8858, 0.375, 0.2993], ["As", 0.6142, 0.625, 0.2993], ["As", 0.8858, 0.875, 0.2993], ["Al", 0.0, 0.0, 0.2565], ["In", 0.25, 0.25, 0.2565], ["Al", 0.0, 0.5, 0.2565], ["In", 0.25, 0.75, 0.2565], ["Al", 0.5, 0.0, 0.2565], ["In", 0.75, 0.25, 0.2565], ["Al", 0.5, 0.5, 0.2565], ["In", 0.75, 0.75, 0.2565], ["As", 0.1142, 0.375, 0.2138], ["As", 0.3858, 0.125, 0.2138], ["As", 0.1142, 0.875, 0.2138], ["As", 0.3858, 0.625, 0.2138], ["As", 0.6142, 0.375, 0.2138], ["As", 0.8858, 0.125, 0.2138], ["As", 0.6142, 0.875, 0.2138], ["As", 0.8858, 0.625, 0.2138], ["Al", 0.0, 0.25, 0.171], ["In", 0.25, 0.0, 0.171], ["Al", 0.0, 0.75, 0.171], ["In", 0.25, 0.5, 0.171], ["Al", 0.5, 0.25, 0.171], ["In", 0.75, 0.0, 0.171], ["Al", 0.5, 0.75, 0.171], ["In", 0.75, 0.5, 0.171], ["As", 0.1142, 0.125, 0.1283], ["As", 0.3858, 0.375, 0.1283], ["As", 0.1142, 0.625, 0.1283], ["As", 0.3858, 0.875, 0.1283], ["As", 0.6142, 0.125, 0.1283], ["As", 0.8858, 0.375, 0.1283], ["As", 0.6142, 0.625, 0.1283], ["As", 0.8858, 0.875, 0.1283], ["Al", 0.0011, 0.9991, 0.086], ["In", 0.2521, 0.246, 0.0853], ["Al", 0.9982, 0.4995, 0.0849], ["In", 0.2447, 0.7549, 0.0868], ["Al", 0.5015, 0.0037, 0.0855], ["In", 0.7532, 0.2486, 0.0832], ["Al", 0.5098, 0.4924, 0.0888], ["In", 0.7508, 0.7509, 0.0852], ["As", 0.1061, 0.3607, 0.041], ["As", 0.3957, 0.1304, 0.041], ["As", 0.1156, 0.8821, 0.0422], ["As", 0.3959, 0.6241, 0.052], ["As", 0.621, 0.3853, 0.0418], ["As", 0.8983, 0.1197, 0.0391], ["As", 0.6082, 0.8743, 0.0402], ["As", 0.9004, 0.6395, 0.0436], ["Al", 0.0461, 0.2056, 0.9935], ["In", 0.2782, 0.9783, 0.0022], ["Al", 0.0188, 0.7523, 0.996], ["In", 0.2589, 0.4944, 0.0162], ["Al", 0.4838, 0.2848, 0.9997], ["In", 0.7512, 0.9989, 0.9999], ["Al", 0.4735, 0.7512, 0.0028], ["In", 0.7671, 0.513, 0.0026], ["O", 0.7906, 0.0236, 0.506], ["Si", 0.2539, 0.6161, 0.8061], ["Si", 0.5824, 0.1861, 0.64], ["O", 0.9638, 0.9496, 0.8516], ["O", 0.3371, 0.2855, 0.8431], ["O", 0.6105, 0.6803, 0.8907], ["Ba", 0.632, 0.9808, 0.7088], ["O", 0.9785, 0.8108, 0.7876], ["O", 0.9, 0.8396, 0.5295], ["O", 0.7706, 0.7101, 0.7497], ["O", 0.304, 0.575, 0.9592], ["O", 0.4754, 0.5378, 0.7127], ["O", 0.0776, 0.7331, 0.7206], ["Si", 0.9163, 0.9614, 0.5122], ["Si", 0.2592, 0.3028, 0.881], ["Si", 0.7067, 0.0312, 0.8124], ["Ba", 0.9172, 0.6479, 0.5182], ["Si", 0.4458, 0.2538, 0.8172], ["O", 0.2999, 0.5957, 0.487], ["Si", 0.3186, 0.4912, 0.5724], ["Si", 0.0882, 0.7573, 0.766], ["O", 0.3562, 0.5856, 0.7768], ["O", 0.3114, 0.4031, 0.9079], ["Si", 0.9683, 0.9545, 0.683], ["O", 0.5389, 0.2755, 0.4597], ["O", 0.9153, 0.4136, 0.4693], ["Ba", 0.6685, 0.5729, 0.6481], ["Si", 0.2541, 0.8605, 0.8153], ["O", 0.7888, 0.3804, 0.5332], ["Si", 0.7575, 0.2487, 0.6675], ["O", 0.4603, 0.6288, 0.6408], ["O", 0.0702, 0.6152, 0.4527], ["O", 0.3658, 0.1937, 0.4993], ["O", 0.8938, 0.681, 0.6844], ["Ba", 0.4604, 0.8853, 0.8857], ["O", 0.0382, 0.8057, 0.9002], ["O", 0.8141, 0.7732, 0.8902], ["O", 0.408, 0.4125, 0.5958], ["O", 0.0602, 0.0039, 0.7139], ["O", 0.7896, 0.5626, 0.8653], ["O", 0.9892, 0.249, 0.9506], ["O", 0.8569, 0.3411, 0.6591], ["O", 0.0901, 0.2095, 0.7494], ["Si", 0.9897, 0.35, 0.6754], ["O", 0.6777, 0.2502, 0.9007], ["Si", 0.9247, 0.7481, 0.9182], ["O", 0.862, 0.8939, 0.7074], ["Si", 0.6708, 0.2309, 0.8555], ["O", 0.5303, 0.2273, 0.5992], ["O", 0.9891, 0.0405, 0.5422], ["O", 0.1582, 0.1216, 0.9762], ["O", 0.2981, 0.7337, 0.8271], ["O", 0.7202, 0.1468, 0.6373], ["Si", 0.0249, 0.7237, 0.6774], ["O", 0.686, 0.7737, 0.6829], ["Si", 0.734, 0.4796, 0.5601], ["Si", 0.7632, 0.2225, 0.7546], ["Si", 0.8892, 0.3417, 0.9506], ["O", 0.9625, 0.2528, 0.5214], ["Si", 0.3796, 0.4689, 0.9411], ["O", 0.8806, 0.3957, 0.907], ["O", 0.9409, 0.0522, 0.6518], ["O", 0.5019, 0.3676, 0.7975], ["O", 0.6769, 0.5685, 0.5298], ["Si", 0.6763, 0.1996, 0.9441], ["O", 0.5925, 0.1358, 0.5146], ["O", 0.6313, 0.4249, 0.5869], ["O", 0.411, 0.1615, 0.785], ["O", 0.0637, 0.4448, 0.6536], ["Si", 0.5928, 0.616, 0.9332], ["O", 0.0163, 0.195, 0.5951], ["Ba", 0.3149, 0.9724, 0.6716], ["O", 0.7006, 0.7235, 0.8225], ["Si", 0.1013, 0.4355, 0.8356], ["O", 0.19, 0.8476, 0.7739], ["Si", 0.6361, 0.3993, 0.7929], ["Si", 0.0507, 0.1311, 0.6357], ["O", 0.1317, 0.641, 0.7855], ["O", 0.1397, 0.7055, 0.9722], ["O", 0.0319, 0.0296, 0.7875], ["O", 0.3021, 0.7554, 0.9121], ["O", 0.5399, 0.7131, 0.9607], ["Si", 0.8002, 0.7641, 0.7065], ["O", 0.912, 0.4353, 0.9831], ["O", 0.6638, 0.5318, 0.7864], ["O", 0.3541, 0.9528, 0.8093], ["O", 0.2082, 0.515, 0.5993], ["O", 0.4382, 0.9408, 0.4664], ["Si", 0.8643, 0.3222, 0.4996], ["O", 0.7833, 0.1873, 0.7092], ["O", 0.9444, 0.6119, 0.9179], ["O", 0.553, 0.2219, 0.9625], ["Si", 0.5188, 0.3492, 0.5787], ["O", 0.1864, 0.1089, 0.4624], ["O", 0.5472, 0.7041, 0.7638], ["O", 0.3385, 0.7957, 0.9869], ["O", 0.8843, 0.2504, 0.7746], ["O", 0.7055, 0.0655, 0.9479], ["O", 0.7084, 0.5664, 0.9494], ["Si", 0.6265, 0.6116, 0.4887], ["Si", 0.7037, 0.1106, 0.4875], ["O", 0.5395, 0.1986, 0.8457], ["O", 0.9993, 0.5083, 0.8535], ["O", 0.2205, 0.8722, 0.4624], ["O", 0.0515, 0.2315, 0.6688], ["O", 0.1654, 0.0637, 0.6354], ["O", 0.369, 0.7087, 0.7104], ["Si", 0.7307, 0.686, 0.8667], ["O", 0.2832, 0.4242, 0.533], ["Si", 0.0033, 0.309, 0.7609], ["O", 0.3589, 0.4019, 0.4551], ["Si", 0.9457, 0.9362, 0.8055], ["Si", 0.0322, 0.1673, 0.5494], ["O", 0.2501, 0.1894, 0.9066], ["O", 0.2196, 0.5091, 0.8327], ["O", 0.3787, 0.608, 0.5582], ["O", 0.7716, 0.2788, 0.9649], ["Si", 0.2021, 0.0852, 0.9321], ["O", 0.0268, 0.8504, 0.6597], ["Si", 0.2484, 0.1241, 0.5059], ["O", 0.7523, 0.1263, 0.8436], ["O", 0.6507, 0.0726, 0.4452], ["O", 0.1654, 0.1826, 0.5368], ["Si", 0.3926, 0.6001, 0.6783], ["Si", 0.499, 0.2319, 0.5015], ["O", 0.8145, 0.956, 0.7963], ["O", 0.3054, 0.9999, 0.9419], ["Si", 0.6728, 0.6685, 0.7804], ["O", 0.6862, 0.3358, 0.7546], ["O", 0.2846, 0.9999, 0.5205], ["O", 0.6013, 0.9607, 0.8254], ["O", 0.1337, 0.3347, 0.8656], ["O", 0.0595, 0.3865, 0.7941], ["O", 0.4996, 0.5143, 0.9261], ["O", 0.387, 0.3882, 0.9805], ["Si", 0.2719, 0.4581, 0.4873], ["O", 0.1521, 0.4087, 0.4737], ["O", 0.7001, 0.3459, 0.8307], ["Si", 0.1055, 0.0744, 0.7513], ["O", 0.2406, 0.0571, 0.7527], ["O", 0.3415, 0.7952, 0.5195], ["O", 0.5071, 0.0931, 0.6605], ["O", 0.439, 0.9819, 0.7368], ["O", 0.7765, 0.2308, 0.477], ["O", 0.8163, 0.548, 0.5873], ["O", 0.2727, 0.5296, 0.6728], ["O", 0.5105, 0.679, 0.4989], ["O", 0.0982, 0.0229, 0.9093], ["O", 0.9136, 0.7943, 0.9626], ["Si", 0.3282, 0.902, 0.4909], ["Si", 0.4404, 0.6376, 0.7442], ["Si", 0.1649, 0.5318, 0.6436], ["O", 0.7243, 0.6925, 0.4713], ["Si", 0.2663, 0.7167, 0.9536], ["Si", 0.9031, 0.5163, 0.887], ["O", 0.6919, 0.1165, 0.7725], ["O", 0.507, 0.3347, 0.5325], ["O", 0.9811, 0.382, 0.7214], ["O", 0.1024, 0.6538, 0.6479], ["Si", 0.3851, 0.6676, 0.516], ["O", 0.5941, 0.5096, 0.4605], ["Si", 0.0713, 0.9223, 0.879], ["O", 0.9846, 0.9644, 0.4712], ["O", 0.6272, 0.3026, 0.6659], ["O", 0.1811, 0.9075, 0.8511], ["Si", 0.3687, 0.0375, 0.7707]]}, "definitions": "The barrier for holes is the channel's valence edge less the insulator's, and that for electrons is the insulator's conduction edge less the channel's. By our own rule, the glass's valence edge passes over one filled level for every 20 anions, which in oxides usually puts it 0.2 to 0.7 eV under the highest, and with nitrogen can put it further. Its conduction edge passes over up to as many empty levels that are spread over fewer than ten atoms.", "run_times": ["r²SCAN and HSE06 on the channel's crystal in our DFT code (8 atoms): 322 s on 16 vCPUs (Intel Xeon).", "melt, quench and vibrations of the glass with PET-MAD, 6 runs (113 atoms): 2,093 to 2,197 s each on 4 vCPUs (AMD EPYC).", "r²SCAN relaxation of the glass in our DFT code, 6 runs (113 atoms): 228 to 357 s each on 16 vCPUs (AMD EPYC, Intel Xeon).", "levels of the glass in our DFT code, once with HSE06 and twice with dielectric-dependent PBE0, 6 runs (113 atoms): 229 to 503 s each on 16 vCPUs (AMD EPYC, Intel Xeon).", "melt and quench of the insulator on the channel with PET-MAD, 10 runs (254 atoms): 744 to 1,403 s each on 16 vCPUs (AMD EPYC, Intel Xeon).", "r²SCAN relaxation of the stack in our DFT code, 10 runs (254 atoms): 277 to 635 s each on 16 vCPUs (AMD EPYC, Intel Xeon)."]}